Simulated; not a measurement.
{"formula": "AgBiCo2F8", "space_group": "Cmmm", "property": "electric field gradients and quadrupole couplings", "method": {"name": "r²SCAN+U (U = 2.3 eV on Co)", "program": "dft", "known_error": "In our tests on 74 crystals, none a known magnet or with a U, 83 quadrupole couplings lay typically 10% from the measured ones, but small ones can be far off, and in four salts with nearly degenerate d orbitals Fe's Mössbauer splittings were mostly 1.6 to 3 times too large."}, "notes": ["The gradients are for atoms at rest. Vzz is the tensor's principal value of largest size. A coupling is the size of eQVzz/h, for the isotope's tabulated quadrupole moment Q (Stone, IAEA, INDC(NDS)-0833, 2021, and for Bi arXiv:2503.19488). A site's number counts its element's sites in the structure's order. The gradients are calculated with harder PAW data than usual, which can change the gradients at elements other than Bi by about a tenth.", "Spin–orbit coupling is left out, which can move the gradients at and beside Bi. In our tests it moved some heavy elements' by next to nothing, and Bi's in Bi₂Se₃ by over half.", "The gradients are those of the magnetic state, whose order, uneven filling of the orbitals or slight distortion can give a site a gradient or an asymmetry that the structure's symmetry forbids. Where it makes a site's atoms differ, the largest is given. An NQR line leaves out the hyperfine field of that order, which would split it.", "The remaining notes are on the crystal's structure and ground state.", "In our tests on five chlorides and bromides, the gap in r²SCAN with a U was up to 1.5 eV too narrow. We have tested no fluoride, whose gap may be several eV too narrow.", "With spin–orbit coupling a gap in r²SCAN+U is usually too narrow, so it needn't be nearer the real one than the gap without.", "r²SCAN+U can choose the wrong magnetic order, or give one to a crystal that really has none."], "caution": "Some of these results are doubtful; see the notes after them.", "structure": {"cell": {"a": 7.213, "b": 7.367, "c": 6.58}, "sites": [["Ag", "2a", 0, 0, 0], ["Bi", "2d", 0, 0, 0.5], ["Co", "4l", 0, 0.5, 0.2427], ["F", "4g", 0.3249, 0, 0], ["F", "4h", 0.3184, 0, 0.5], ["F", "8n", 0, 0.2279, 0.2685]], "relaxed_in": "r²SCAN+U (U = 2.3 eV on Co)", "starting_structure": "a calculated one from the Alexandria database"}, "values": {"sites": {"Ag": {"Vzz_1e21_V_per_m2": 7.42, "asymmetry": 0.7}, "Bi": {"Vzz_1e21_V_per_m2": -9.44, "asymmetry": 0.81, "Vzz_axis": "along b", "isotope": "209Bi", "quadrupole_coupling_size_MHz": 96.3, "highest_NQR_line_MHz": 15.2}, "Co": {"Vzz_1e21_V_per_m2": -9.46, "asymmetry": 0.16, "isotope": "59Co", "quadrupole_coupling_size_MHz": 96.1, "highest_NQR_line_MHz": 20.5}, "F1": {"Vzz_1e21_V_per_m2": -7.44, "asymmetry": 0.31}, "F2": {"Vzz_1e21_V_per_m2": -7.3, "asymmetry": 0.33}, "F3": {"Vzz_1e21_V_per_m2": 7.9, "asymmetry": 0.38}}}, "ground_state": {"method": "r²SCAN+U", "program": "dft", "energy_above_hull_meV_per_atom": 89, "magnetic_order": "antiferromagnetic"}, "notes_on_the_results": {"notes": ["By Löwdin's projections, Bi's p orbital along the axis of Vzz holds 0.42 electrons, and the two across it 0.41 each on average. These counts move charge from anions to cations, so they compare only between sites with like neighbours, and to about 0.03 electron. In our tests an imbalance of under 0.2 electron followed the gradient poorly.", "Where the asymmetry is near 1, Vzz's sign and axis say little.", "The remaining notes are on the crystal's structure and ground state.", "The electrons with a U may settle in several states, and this is the lowest that a search found in this cell."]}, "run_times": {"this_property": ["r²SCAN+U single point with electric field gradients (24 atoms, 120 k-points, spin-polarised, 800 eV cutoff): 40 s on 16 vCPUs (AMD EPYC).", "r²SCAN+U single point (24 atoms, 120 k-points, spin-polarised): 26 s on 16 vCPUs (AMD EPYC).", "Together these used 18 vCPU-minutes."]}}